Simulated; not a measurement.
{"guest": "Ge", "face": "Pt(111)", "about": "Ge in place of Pt, from the face inwards. That bears on whether it gathers at the face of a growing film of Pt, or is buried in it.", "method": "Plane-wave PAW DFT in VASP 6.6.1, with its usual datasets at 450 eV. rev-vdW-DF2 made the structures, from the proposals of the learned potential PET-MAD. RPBE, BEEF-vdW and r²SCAN+rVV10 are single points on those, with all lengths scaled to each one's own lattice. The face is an ideal one, in a small cell with no other defect, and energies are electronic unless they say otherwise. The slab is Pt42, 11.4 Å thick with its lowest 14 atoms held, in a cell of 0.47 nm² by 24.9 Å. Its k-mesh is 3×3 for structures and 5×5 for energies, which are extrapolated from a Gaussian smearing of 0.2 eV, and have a dipole correction. The slab's runs have no spin, and each state was tested for a magnet from one start in rev-vdW-DF2. Against rev-vdW-DF2's, lengths are +1.0% in RPBE, +1.1% in BEEF-vdW, -0.4% in r²SCAN+rVV10. The guest is counted from solid Ge, and the atom that it replaces from solid Pt.", "search": "One Pt atom was replaced in each of 3 of its planes. At each site, PET-MAD relaxed 32 starts up to 1.5 Å off the site, and DFT the lowest one or two that stayed within 2.4 Å of it and left the other atoms on theirs. Any structure in which whole planes of the film had slid was set aside, even if lower, since these values are for the unfaulted film. The guest may be lower between the atoms, on top of the face, or where a neighbour has filled the site, none of which is sought here, and nor is any barrier.", "known_errors": ["Our check against measurements, mostly quoted ones, had only lone atoms in pure metals, with no halogen and only two on a lattice site. It added the interstitials' zero-point energies. For the deepest H's energy against the enthalpy of solution in the bulk, in 14 cases (H), rev-vdW-DF2 was off by a mean 0.11 eV (24% of their mean size), and by 21% in the changes between them, which met our mark. The first figure is 42% in RPBE, 52% in BEEF-vdW and 23% in r²SCAN+rVV10. For the face's state against the deepest, beside the enthalpy of segregation, in 15 cases (C, S, Si and H), rev-vdW-DF2 was off by a mean 0.29 eV (23% of their mean size), and by 56% in the changes between them, which missed our mark. The first figure is 25% in RPBE, 25% in BEEF-vdW and 30% in r²SCAN+rVV10. Those on a lattice site were off by 0.70 eV (50%) and 0.75 eV (79%), against measurements that we had marked beforehand as weak.", "In random samples, the differences between a case's states and tops moved by a mean 0.01 eV (1% of their mean size) and at most 0.10 eV, in 174 cases, with two more k-points each way in rev-vdW-DF2. Lone atoms' formation energies then moved by a mean 0.01 eV (1% of their mean size) and at most 0.14 eV, in 171 cases. The Bader charges' grid wasn't tested.", "Our DFT code, a second code with its own datasets, differed on the energies between states and tops by a mean 0.02 eV (1% of their mean size) and at most 0.14 eV, in 122 cases, and in r²SCAN+rVV10 by a mean 0.02 eV (1% of their mean size) and at most 0.15 eV, in 122 cases. It didn't repeat the formation energies.", "On lattice sites, a larger slab moved those differences in rev-vdW-DF2 by a mean 0.11 eV (13% of their mean size) and at most 0.53 eV, in 18 cases, and the formation energies by a mean 0.09 eV (5% of their mean size) and at most 0.59 eV, in 20 cases.", "Between the atoms, a larger slab moved those differences in rev-vdW-DF2 by a mean 0.08 eV (4% of their mean size) and at most 0.37 eV, in 9 cases, and the formation energies by a mean 0.05 eV (4% of their mean size) and at most 0.20 eV, in 9 cases.", "With three times the starts, on the same potential, 1 of 119 states and 1 of 15 tops were new or over 0.05 eV lower."], "sites": [{"site_under_the_outermost_atoms_Å": 0.0, "the_guest_lies": "in the site", "formation_energy_eV": {"rev-vdW-DF2": -1.38, "RPBE": -1.26, "BEEF-vdW": -1.31, "r²SCAN+rVV10": -1.41, "range": "0.15 eV, 11% of their mean size", "signs": "agree"}, "energy_over_that_at_4.6_Å_eV": {"rev-vdW-DF2": -0.57, "RPBE": -0.42, "BEEF-vdW": -0.46, "r²SCAN+rVV10": -0.49, "range": "0.15 eV, 31% of their mean size", "signs": "agree"}, "in_rev-vdW-DF2": {"move_off_the_site_Å": 0.04, "height_over_the_clean_face's_outermost_atoms_Å": -0.04, "nearest_neighbours_Å": {"Pt": [2.74, 2.74, 2.74, 2.78, 2.78, 2.79, 2.8, 2.8, 2.8]}, "bader_charge_e": 0.64, "largest_move_of_a_film_atom_Å": 0.04, "it_and_its_neighbours_Å": "Ge 0.00 0.00 -0.04; Pt -1.57 0.30 -2.26; Pt 0.53 -1.52 -2.26; Pt 1.06 1.21 -2.27; Pt 0.53 2.73 0.01; Pt -2.63 -0.91 0.01; Pt 2.10 -1.83 0.01; Pt -2.10 1.85 0.00; Pt 2.66 0.89 0.00; Pt -0.55 -2.75 0.00"}}, {"site_under_the_outermost_atoms_Å": 2.3, "the_guest_lies": "in the site", "formation_energy_eV": {"rev-vdW-DF2": -1.0, "RPBE": -1.02, "BEEF-vdW": -0.99, "r²SCAN+rVV10": -1.08, "range": "0.09 eV, 9% of their mean size", "signs": "agree"}, "energy_over_that_at_4.6_Å_eV": {"rev-vdW-DF2": -0.19, "RPBE": -0.17, "BEEF-vdW": -0.15, "r²SCAN+rVV10": -0.16, "range": "0.04 eV, 24% of their mean size", "signs": "agree"}, "in_rev-vdW-DF2": {"move_off_the_site_Å": 0.24, "height_over_the_clean_face's_outermost_atoms_Å": -2.07, "nearest_neighbours_Å": {"Pt": [2.63, 2.64, 2.64, 2.76, 2.77, 2.78, 2.79, 2.8, 2.8, 2.95, 2.95, 2.96]}, "bader_charge_e": 0.83, "largest_move_of_a_film_atom_Å": 0.06, "it_and_its_neighbours_Å": "Ge 0.00 0.00 -2.07; Pt -0.52 1.53 0.01; Pt 1.59 -0.31 0.01; Pt -1.06 -1.22 0.02; Pt -2.61 -0.87 -2.32; Pt 2.08 -1.82 -2.32; Pt 0.55 2.71 -2.32; Pt -0.55 -2.72 -2.31; Pt -2.08 1.85 -2.32; Pt 2.65 0.88 -2.32; Pt 0.51 -1.49 -4.55; Pt -1.56 0.32 -4.56; Pt 1.05 1.21 -4.56"}}, {"site_under_the_outermost_atoms_Å": 4.6, "the_guest_lies": "in the site", "formation_energy_eV": {"rev-vdW-DF2": -0.81, "RPBE": -0.84, "BEEF-vdW": -0.84, "r²SCAN+rVV10": -0.92, "range": "0.11 eV, 13% of their mean size", "signs": "agree"}, "in_rev-vdW-DF2": {"move_off_the_site_Å": 0.05, "height_over_the_clean_face's_outermost_atoms_Å": -4.53, "nearest_neighbours_Å": {"Pt": [2.71, 2.71, 2.71, 2.77, 2.77, 2.77, 2.78, 2.78, 2.78, 2.8, 2.8, 2.8]}, "bader_charge_e": 0.81, "largest_move_of_a_film_atom_Å": 0.04, "it_and_its_neighbours_Å": "Ge 0.00 0.00 -4.53; Pt 1.58 -0.31 -2.35; Pt -1.06 -1.21 -2.35; Pt -0.52 1.52 -2.34; Pt -0.54 -2.72 -4.59; Pt 2.63 0.89 -4.59; Pt -2.09 1.83 -4.59; Pt 0.55 2.72 -4.59; Pt 2.09 -1.84 -4.59; Pt -2.64 -0.89 -4.59; Pt -1.56 0.30 -6.83; Pt 1.05 1.20 -6.83; Pt 0.52 -1.51 -6.83"}}], "run_times": ["rev-vdW-DF2 single points on a crystal at several volumes in VASP, 2 runs (1 to 2 atoms): 353 to 756 s each on 16 vCPUs (AMD EPYC, Intel Xeon).", "RPBE single points on a crystal at several volumes in VASP, 2 runs (1 to 2 atoms): 21 to 40 s each on 16 vCPUs (AMD EPYC).", "BEEF-vdW single points on a crystal at several volumes in VASP, 2 runs (1 to 2 atoms): 414 to 467 s each on 16 vCPUs (AMD EPYC).", "r²SCAN+rVV10 single points on a crystal at several volumes in VASP, 2 runs (1 to 2 atoms): 132 to 207 s each on 16 vCPUs (AMD EPYC).", "a search with the learned potential PET-MAD, 4 runs (42 atoms): 36 to 54 s each on 16 vCPUs (AMD EPYC).", "rev-vdW-DF2 relaxation of a slab in VASP, with the learned potential PET-MAD choosing the steps, 5 runs (42 atoms): 363 to 768 s each on 16 vCPUs (AMD EPYC, Intel Xeon).", "rev-vdW-DF2 single point on a slab in VASP, with Bader's charges by critic2, 4 runs (42 atoms): 383 to 501 s each on 16 vCPUs (AMD EPYC, Intel Xeon).", "RPBE, BEEF-vdW and r²SCAN+rVV10 single points on a slab in VASP, 4 runs (42 atoms): 2,463 to 3,407 s each on 16 vCPUs (AMD EPYC).", "rev-vdW-DF2 test for spin in VASP, 4 runs (42 atoms): 726 to 2,483 s each on 16 vCPUs (AMD EPYC, Intel Xeon)."]}